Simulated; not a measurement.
{"formula": "LiMg2RuH7", "space_group": "P6_3/mmc", "property": "point defect", "of": {"defect": "Ru on Mg's site"}, "method": {"name": "r²SCAN supercell at one k-point, searched from several starting structures in PBEsol, corrected for its size, and set against HSE06's band edges", "program": "VASP 6.6.1, with our DFT code for the band edges and the permittivity, and pydefect 0.10.1 for the correction"}, "notes": ["Charges from +4 to −4 were calculated, in a supercell of 88 atoms whose images lie 9.4 Å apart. There, at one mean-value k-point, away from Γ, VASP relaxed 36 defect structures with PBEsol, and then, with r²SCAN, the best at each charge that the defect held. A relaxation stops, often at its first step in the second functional, once it is predicted to gain under 4 meV more in the first or 8 meV in the second, and that gain is counted. One that runs out of steps may have up to 50 meV left. The size correction (after Kumagai and Oba) uses a static permittivity of 6 to 22 by axis.", "The remaining notes are on the crystal's structure and ground state.", "The gap in r²SCAN is typically 20 to 30% too narrow, by our tests."], "caution": "Some of these results are doubtful; see the notes after them.", "values": {"host_band_gap_eV": 4.54, "stable_charges": [4, 3, 2, 1, 0, -1, -2, -3, -4], "further_charges_may_be_stable": true, "transition_levels": [{"charges": "+4/+3", "above_valence_band_eV": 0.68, "below_conduction_band_eV": 3.87}, {"charges": "+3/+2", "above_valence_band_eV": 1.31, "below_conduction_band_eV": 3.24}, {"charges": "+2/+1", "above_valence_band_eV": 1.82, "below_conduction_band_eV": 2.73}, {"charges": "+1/0", "above_valence_band_eV": 1.98, "below_conduction_band_eV": 2.57}, {"charges": "0/-1", "above_valence_band_eV": 3.22, "below_conduction_band_eV": 1.32}, {"charges": "-1/-2", "above_valence_band_eV": 3.48, "below_conduction_band_eV": 1.06}, {"charges": "-2/-3", "above_valence_band_eV": 3.92, "below_conduction_band_eV": 0.62}, {"charges": "-3/-4", "above_valence_band_eV": 4.3, "below_conduction_band_eV": 0.24}], "formation_energy_with_fermi_level_at_valence_band_top_eV": {"+4": -1.46, "+3": -0.78, "+2": 0.53, "+1": 2.35, "0": 4.32, "-1": 7.54, "-2": 11.03, "-3": 14.95, "-4": 19.25}, "formation_energy_with_fermi_level_in_mid_gap_eV": 4.32, "growth_for_these_energies": {"chemical_potentials_from_elements_at_0_K_eV": {"Ru": -0.77, "Mg": -0.12}, "in_equilibrium_with": ["solid LiH from the Materials Project", "solid Li₄RuH₆ from the Materials Project", "solid Mg₂RuH₄ from the Materials Project"]}, "opposite_growth": {"chemical_potentials_from_elements_at_0_K_eV": {"Ru": -1.02, "Mg": 0.0}, "in_equilibrium_with": ["elemental Mg", "solid LiH from the Materials Project", "solid Mg₂RuH₄ from the Materials Project"], "adds_to_formation_energy_eV": 0.37}, "unpaired_electrons": {"+4": 0, "+3": 1, "+2": 0, "+1": 1, "0": 0, "-1": 1, "-2": null, "-3": 1, "-4": 0}, "capture_of_a_carrier": {"charge_before": 1, "captures": "electron", "zero_phonon_line_eV": 2.57, "relaxation_energy_eV": 0.86, "mean_phonon_energy_meV": 69, "huang_rhys_factor": 12.4, "classical_barrier_to_nonradiative_capture_eV": 0.85, "emission_peak_if_radiative_eV": 1.71, "emission_width_at_300_K_eV": 0.62}}, "structure": {"cell": {"a": 4.676, "c": 10.605}, "sites": [["Li", "2b", 0, 0, 0.25], ["Mg", "4f", "1/3", "2/3", 0.0755], ["Ru", "2a", 0, 0, 0], ["H", "2c", "1/3", "2/3", 0.25], ["H", "12k", 0.1658, 0.3316, 0.5951]], "relaxed_in": "r²SCAN", "starting_structure": "a measured one, of the deuterated compound, from the Crystallography Open Database"}, "ground_state": {"method": "r²SCAN", "program": "our DFT code", "energy_above_hull_meV_per_atom": 0, "magnetic_order": "none"}, "notes_on_the_results": {"notes": ["Aligned by the mean electrostatic potential, HSE06's valence-band top lies 0.70 eV below r²SCAN's, and its conduction-band bottom 0.34 eV above r²SCAN's, whose gap is 3.51 eV with the supercell's settings. Unless it is said below, a deep level stays put while those edges move, so its depth changes by that edge's shift.", "At a charge of 0, it has 6 H at 1.68 to 1.93 Å, where Mg had 1 H at 1.85 Å, and lies 0.5 Å off the site, and one H atom has moved 0.8 Å towards the defect's site. At a charge of −1, with one unpaired electron and 63% of the atoms' spin on one Ru, it has 6 H at 1.68 to 2.00 Å, where Mg had 1 H at 1.85 Å, and lies 0.5 Å off the site, and one H atom has moved 0.7 Å towards the defect's site. At a charge of +1, with one unpaired electron and 68% of the atoms' spin on one Ru, it has 6 H at 1.64 to 2.00 Å, where Mg had 1 H at 1.85 Å, and lies 0.3 Å off the site, and 2 H atoms have moved 0.6 to 0.7 Å towards the defect's site. At a charge of +2, it has 7 H at 1.65 to 1.85 Å, where Mg had 1 H at 1.85 Å, and lies 0.8 Å off the site, and 2 H atoms have moved 1.7 to 1.9 Å off their sites. At a charge of −2, with two unpaired electrons and 77% of the atoms' spin on one Ru, it has 4 H at 1.69 to 2.05 Å, where Mg had 1 H at 1.85 Å, and lies 0.6 Å off the site, and one H atom has moved 0.9 Å off its site.", "By these energies the crystal can't form from H₂ at 1000 K and 1 bar (−0.71 eV for H), so the growth that needs the least of that gas is taken, whether or not it is the best.", "At a charge of +1 the defect can capture an electron from the conduction-band bottom, which frees 2.57 eV. The atoms then move, by 2.5 amu^½ Å in mass-weighted distance, and give 0.86 eV to phonons, so the emission peaks at 1.71 eV. Of that relaxation, 0.44 eV is the correction for the cell's size, mostly for the ions' polarisation beyond it. The motion and its forces are only those within the cell. By the forces that set off that motion, the phonons' mean energy is 69 meV, and so the Huang–Rhys factor is 12. That makes the band 0.57 eV wide at half its height in the cold, and 0.62 eV at 300 K. The two states' parabolas cross 0.85 eV up, which is the classical barrier to capture without light. Any error in HSE06's gap passes into these energies. Stiff modes rule the phonons' mean energy, so the Huang–Rhys factor is a lower bound. This isn't the light of a transition within Ru's own d or f shells, which wasn't calculated. In our tests in GaN, this method's emission peaks were 0.15 to 0.9 eV too low.", "Where Ru has a partly filled d or f shell, its levels are less sure, since r²SCAN misplaces such a shell. The spin isn't settled, since with no unpaired electrons the charge of −2 lies only about 0.05 eV higher than with two. That near the conduction-band bottom, and at so high a charge, (−3/−4) may not lie in the gap at all, given the error of the correction for the cell's size.", "With the Fermi level less than 0.36 eV above the valence-band top its energy is below zero, so it would form until it had pushed the Fermi level back.", "The size correction reaches 1.9 eV, so the energy at a charge of +4 is less sure. The level (+4/+3) lies inside r²SCAN's own valence band, and would leave the gap if it moved with that edge to HSE06's. The level (−3/−4) lies inside r²SCAN's own conduction band, and would leave the gap if it moved with that edge to HSE06's. By this method, but for the move of the valence-band top to HSE06's, the last hole at a charge of +4 and +3 is bound hardly more deeply, if at all, than one that traps itself in the perfect crystal, which gains 0.97 eV with its self-interaction avoided. So it may belong or pass to the host, and those charges may not be stable. The charge +1 is stable by only 0.08 eV, which is within this method's error, so it may not be stable at all. Its structure at a charge of +4, +3, −3 and −4 isn't described here, and may differ by bonds that are broken or made. No charge more positive than +4 was calculated, though it may reach one, so a level may be missing, and the formation energy too high. Each charge's spin was chosen at a k-point that splits degenerate levels, and in PBEsol unless another came close there, so a higher one may be the true one. An electron that might trap itself beside it wasn't sought. Only the nearest neighbours are listed, so longer bonds may be left out. In such a compound of Ru, HSE06's gap may be too wide as well as too narrow, and the levels' depths err with it. The edges' error also passes into the formation energies of charged states, and of those with a shallow or localised carrier."], "on_the_method": {"known_error": "This sort of defect wasn't checked systematically, but donors' levels deeper than 0.1 eV were 0.4 eV from measured ones on average, and anion vacancies' 0.6 eV; formation energies were 0.5 eV off for Schottky and Frenkel pairs, nearly all in halides, and a like calculation of neutral oxygen vacancies was 0.8 eV off."}}, "run_times": {"this_property": ["Our DFT code, r²SCAN single point (22 atoms, 75 k-points): 7 s on 4 vCPUs (Intel Xeon).", "Our DFT code, HSE06 single point with band energies (22 atoms, 32 k-points, bands at 1 k-point): 15 s on 16 vCPUs (Intel Xeon).", "Our DFT code, r²SCAN single point with band energies (22 atoms, 108 k-points, bands at 4 k-points): 9 s on 4 vCPUs (Intel Xeon).", "Our DFT code, r²SCAN DFPT Γ-point phonons, permittivity and Born charges with their ground state (22 atoms, 75 k-points, further k-points of its own for the field's response): 27 s on 16 vCPUs (AMD EPYC).", "pydefect, finite-size charge corrections, 42 runs: 2 to 4 s each on 4 vCPUs (AMD EPYC), summing to 2.0 min.", "Its runs, timed or not, include those on the perfect crystal, and any on an element, but not those behind its hull of competing phases."]}}